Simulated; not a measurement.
{"material": "amorphous Lu₀.₈Hf₀.₂O₁.₆ on GaN", "family": "amorphous insulators on GaN and silicon carbide", "design": {"channel": "GaN", "host": "Lu", "guest": "Hf", "share": 0.2, "nitrogen": 0}, "what": "one periodic stack of amorphous Lu₀.₈Hf₀.₂O₁.₆ and GaN(0001), with two interfaces", "formula": "Ga120Hf8Lu32H18N120O73", "method": "Quenched from the melt with the learned potential PET-MAD, and partly relaxed in r²SCAN with the channel's inner planes held. The barriers use this stack's line-up, HSE06 edges for the channel, and dielectric-dependent PBE0 edges for the vibrating glass. The channel is two mirrored halves, whose backs are capped with hydrogen and face each other across a gap.", "check_against_measurements": {"summary": "Barriers for holes were compared with 18 photoemission values from three groups, mostly of simple oxides on GaN. A change of insulator within one group's values was 0.63 eV off, against 1.03 eV for predicting no change, but among the metal oxides alone it was hardly better than predicting no change. Barriers for electrons failed the same check (1.6 eV off, no better than no change), and oxynitrides, the interface's own dipole and the other properties are unchecked.", "properties": {"barrier for holes": {"bar": "missed, with an error in a change of 0.63 eV, where 0.5 was allowed and predicting no change gives 1.03", "least_change_taken_as_resolved": "0.65 eV"}}, "failed": {"barrier for electrons": "an error in a change of 1.63 eV, against a bar of 0.50 and 1.60 for predicting no change"}}, "caveats": ["The hybrid's gaps of these glasses can miss those of real films by about 2 eV either way. Silica's is 9.9 eV against a measured 8.9 (Afanas'ev and Stesmans, 2000), and MgO's barriers on GaN are 2.3 eV for holes and 0.1 for electrons, against a measured 1.2 and 2.8 (Supardan and colleagues, 2019)."], "caution": "Some of these results are doubtful; see the notes after them.", "quench_ps": 13.8, "barriers_ev": {"electrons": 0.457, "holes": 2.203}, "r2scan_gap_at_one_k_point_ev": 2.057, "largest_force_left_ev_angstrom": 0.182, "structure_from_learned_potential": {"lattice_angstrom": [[9.567, 5.524, 0.0], [-9.567, 5.524, 0.0], [0.0, 0.0, 44.967]], "sites_fractional": [["Ga", 0.0035, 0.4979, 0.624], ["Ga", 0.1724, 0.8304, 0.6226], ["Ga", 0.9995, 0.9966, 0.6244], ["Ga", 0.1688, 0.3314, 0.6216], ["Ga", 0.3396, 0.6695, 0.6227], ["Ga", 0.3281, 0.1606, 0.6242], ["Ga", 0.4984, 0.491, 0.6227], ["Ga", 0.6677, 0.8276, 0.6201], ["Ga", 0.5055, 0.9991, 0.6244], ["Ga", 0.669, 0.3297, 0.6232], ["Ga", 0.8362, 0.6649, 0.6245], ["Ga", 0.8388, 0.1652, 0.6264], ["N", 0.169, 0.6633, 0.609], ["N", 0.338, 0.9989, 0.61], ["N", 0.1647, 0.1622, 0.6089], ["N", 0.3366, 0.5008, 0.6091], ["N", 0.5026, 0.8336, 0.6083], ["N", 0.4984, 0.3243, 0.6092], ["N", 0.6682, 0.6587, 0.609], ["N", 0.8359, 0.9977, 0.6093], ["N", 0.6716, 0.164, 0.6102], ["N", 0.8367, 0.4992, 0.6101], ["N", 0.0032, 0.8308, 0.6102], ["N", 0.0003, 0.331, 0.6095], ["Ga", 0.1666, 0.6658, 0.5659], ["Ga", 0.3346, 0.0005, 0.5664], ["Ga", 0.1664, 0.1656, 0.5659], ["Ga", 0.334, 0.5005, 0.5659], ["Ga", 0.4999, 0.8338, 0.5655], ["Ga", 0.4997, 0.3317, 0.5661], ["Ga", 0.6671, 0.665, 0.5658], ["Ga", 0.8346, 0.001, 0.5662], ["Ga", 0.6676, 0.1659, 0.5668], ["Ga", 0.8339, 0.5002, 0.5665], ["Ga", 0.0001, 0.8331, 0.5665], ["Ga", 0.9991, 0.3326, 0.5663], ["N", 0.0, 0.5, 0.552], ["N", 0.1667, 0.8333, 0.552], ["N", 0.0, 0.0, 0.552], ["N", 0.1667, 0.3333, 0.552], ["N", 0.3333, 0.6667, 0.552], ["N", 0.3333, 0.1667, 0.552], ["N", 0.5, 0.5, 0.552], ["N", 0.6667, 0.8333, 0.552], ["N", 0.5, 0.0, 0.552], ["N", 0.6667, 0.3333, 0.552], ["N", 0.8333, 0.6667, 0.552], ["N", 0.8333, 0.1667, 0.552], ["Ga", 0.0, 0.5, 0.5084], ["Ga", 0.1667, 0.8333, 0.5084], ["Ga", 0.0, 0.0, 0.5084], ["Ga", 0.1667, 0.3333, 0.5084], ["Ga", 0.3333, 0.6667, 0.5084], ["Ga", 0.3333, 0.1667, 0.5084], ["Ga", 0.5, 0.5, 0.5084], ["Ga", 0.6667, 0.8333, 0.5084], ["Ga", 0.5, 0.0, 0.5084], ["Ga", 0.6667, 0.3333, 0.5084], ["Ga", 0.8333, 0.6667, 0.5084], ["Ga", 0.8333, 0.1667, 0.5084], ["N", 0.1667, 0.6667, 0.4942], ["N", 0.3333, 1.0, 0.4942], ["N", 0.1667, 0.1667, 0.4942], ["N", 0.3333, 0.5, 0.4942], ["N", 0.5, 0.8333, 0.4942], ["N", 0.5, 0.3333, 0.4942], ["N", 0.6667, 0.6667, 0.4942], ["N", 0.8333, 1.0, 0.4942], ["N", 0.6667, 0.1667, 0.4942], ["N", 0.8333, 0.5, 0.4942], ["N", 0.0, 0.8333, 0.4942], ["N", 1.0, 0.3333, 0.4942], ["Ga", 0.1667, 0.6667, 0.4507], ["Ga", 0.3333, 1.0, 0.4507], ["Ga", 0.1667, 0.1667, 0.4507], ["Ga", 0.3333, 0.5, 0.4507], ["Ga", 0.5, 0.8333, 0.4507], ["Ga", 0.5, 0.3333, 0.4507], ["Ga", 0.6667, 0.6667, 0.4507], ["Ga", 0.8333, 1.0, 0.4507], ["Ga", 0.6667, 0.1667, 0.4507], ["Ga", 0.8333, 0.5, 0.4507], ["Ga", 0.0, 0.8333, 0.4507], ["Ga", 1.0, 0.3333, 0.4507], ["N", 0.0, 0.5, 0.4365], ["N", 0.1667, 0.8333, 0.4365], ["N", 0.0, 0.0, 0.4365], ["N", 0.1667, 0.3333, 0.4365], ["N", 0.3333, 0.6667, 0.4365], ["N", 0.3333, 0.1667, 0.4365], ["N", 0.5, 0.5, 0.4365], ["N", 0.6667, 0.8333, 0.4365], ["N", 0.5, 0.0, 0.4365], ["N", 0.6667, 0.3333, 0.4365], ["N", 0.8333, 0.6667, 0.4365], ["N", 0.8333, 0.1667, 0.4365], ["Ga", 0.0, 0.5, 0.3929], ["Ga", 0.1667, 0.8333, 0.3929], ["Ga", 0.0, 0.0, 0.3929], ["Ga", 0.1667, 0.3333, 0.3929], ["Ga", 0.3333, 0.6667, 0.3929], ["Ga", 0.3333, 0.1667, 0.3929], ["Ga", 0.5, 0.5, 0.3929], ["Ga", 0.6667, 0.8333, 0.3929], ["Ga", 0.5, 0.0, 0.3929], ["Ga", 0.6667, 0.3333, 0.3929], ["Ga", 0.8333, 0.6667, 0.3929], ["Ga", 0.8333, 0.1667, 0.3929], ["N", 0.1667, 0.6667, 0.3787], ["N", 0.3333, 1.0, 0.3787], ["N", 0.1667, 0.1667, 0.3787], ["N", 0.3333, 0.5, 0.3787], ["N", 0.5, 0.8333, 0.3787], ["N", 0.5, 0.3333, 0.3787], ["N", 0.6667, 0.6667, 0.3787], ["N", 0.8333, 1.0, 0.3787], ["N", 0.6667, 0.1667, 0.3787], ["N", 0.8333, 0.5, 0.3787], ["N", 0.0, 0.8333, 0.3787], ["N", 1.0, 0.3333, 0.3787], ["H", 0.3333, 1.0, 0.356], ["H", 0.1667, 0.1667, 0.356], ["H", 0.3333, 0.5, 0.356], ["H", 0.5, 0.8333, 0.356], ["H", 0.6667, 0.6667, 0.356], ["H", 0.6667, 0.1667, 0.356], ["H", 0.8333, 0.5, 0.356], ["H", 0.0, 0.8333, 0.356], ["H", 1.0, 0.3333, 0.356], ["Ga", 0.9972, 0.5018, 0.0001], ["Ga", 0.1638, 0.8355, 0.9998], ["Ga", 0.9971, 0.002, 0.9993], ["Ga", 0.1629, 0.3349, 0.9998], ["Ga", 0.3316, 0.6707, 0.0009], ["Ga", 0.3317, 0.1699, 0.0007], ["Ga", 0.4976, 0.505, 0.9996], ["Ga", 0.6627, 0.8382, 0.9992], ["Ga", 0.4991, 0.0064, 0.9999], ["Ga", 0.6627, 0.3387, 0.9988], ["Ga", 0.8291, 0.6707, 0.0013], ["Ga", 0.8291, 0.1706, 0.0006], ["N", 0.1639, 0.6695, 0.0145], ["N", 0.3306, 0.0019, 0.0141], ["N", 0.1636, 0.1688, 0.0142], ["N", 0.33, 0.5018, 0.014], ["N", 0.4976, 0.8382, 0.0145], ["N", 0.4974, 0.338, 0.0143], ["N", 0.6625, 0.6714, 0.0145], ["N", 0.8309, 0.0027, 0.0137], ["N", 0.6642, 0.1729, 0.0145], ["N", 0.8303, 0.5025, 0.0139], ["N", 0.9978, 0.8372, 0.0145], ["N", 0.9971, 0.336, 0.0147], ["Ga", 0.1663, 0.6671, 0.0577], ["Ga", 0.3331, 1.0, 0.0575], ["Ga", 0.1662, 0.1668, 0.0575], ["Ga", 0.3331, 0.5, 0.0575], ["Ga", 0.5001, 0.8342, 0.0576], ["Ga", 0.5002, 0.3341, 0.0575], ["Ga", 0.6659, 0.6673, 0.0576], ["Ga", 0.8331, 0.0, 0.0573], ["Ga", 0.6663, 0.1677, 0.0576], ["Ga", 0.8328, 0.4998, 0.0574], ["Ga", 0.0001, 0.8342, 0.0577], ["Ga", 0.9998, 0.3337, 0.0577], ["N", 0.0, 0.5, 0.072], ["N", 0.1667, 0.8333, 0.072], ["N", 0.0, 0.0, 0.072], ["N", 0.1667, 0.3333, 0.072], ["N", 0.3333, 0.6667, 0.072], ["N", 0.3333, 0.1667, 0.072], ["N", 0.5, 0.5, 0.072], ["N", 0.6667, 0.8333, 0.072], ["N", 0.5, 0.0, 0.072], ["N", 0.6667, 0.3333, 0.072], ["N", 0.8333, 0.6667, 0.072], ["N", 0.8333, 0.1667, 0.072], ["Ga", 0.0, 0.5, 0.1155], ["Ga", 0.1667, 0.8333, 0.1155], ["Ga", 0.0, 0.0, 0.1155], ["Ga", 0.1667, 0.3333, 0.1155], ["Ga", 0.3333, 0.6667, 0.1155], ["Ga", 0.3333, 0.1667, 0.1155], ["Ga", 0.5, 0.5, 0.1155], ["Ga", 0.6667, 0.8333, 0.1155], ["Ga", 0.5, 0.0, 0.1155], ["Ga", 0.6667, 0.3333, 0.1155], ["Ga", 0.8333, 0.6667, 0.1155], ["Ga", 0.8333, 0.1667, 0.1155], ["N", 0.1667, 0.6667, 0.1298], ["N", 0.3333, 1.0, 0.1298], ["N", 0.1667, 0.1667, 0.1298], ["N", 0.3333, 0.5, 0.1298], ["N", 0.5, 0.8333, 0.1298], ["N", 0.5, 0.3333, 0.1298], ["N", 0.6667, 0.6667, 0.1298], ["N", 0.8333, 1.0, 0.1298], ["N", 0.6667, 0.1667, 0.1298], ["N", 0.8333, 0.5, 0.1298], ["N", 0.0, 0.8333, 0.1298], ["N", 1.0, 0.3333, 0.1298], ["Ga", 0.1667, 0.6667, 0.1733], ["Ga", 0.3333, 1.0, 0.1733], ["Ga", 0.1667, 0.1667, 0.1733], ["Ga", 0.3333, 0.5, 0.1733], ["Ga", 0.5, 0.8333, 0.1733], ["Ga", 0.5, 0.3333, 0.1733], ["Ga", 0.6667, 0.6667, 0.1733], ["Ga", 0.8333, 1.0, 0.1733], ["Ga", 0.6667, 0.1667, 0.1733], ["Ga", 0.8333, 0.5, 0.1733], ["Ga", 0.0, 0.8333, 0.1733], ["Ga", 1.0, 0.3333, 0.1733], ["N", 0.0, 0.5, 0.1875], ["N", 0.1667, 0.8333, 0.1875], ["N", 0.0, 0.0, 0.1875], ["N", 0.1667, 0.3333, 0.1875], ["N", 0.3333, 0.6667, 0.1875], ["N", 0.3333, 0.1667, 0.1875], ["N", 0.5, 0.5, 0.1875], ["N", 0.6667, 0.8333, 0.1875], ["N", 0.5, 0.0, 0.1875], ["N", 0.6667, 0.3333, 0.1875], ["N", 0.8333, 0.6667, 0.1875], ["N", 0.8333, 0.1667, 0.1875], ["Ga", 0.0, 0.5, 0.231], ["Ga", 0.1667, 0.8333, 0.231], ["Ga", 0.0, 0.0, 0.231], ["Ga", 0.1667, 0.3333, 0.231], ["Ga", 0.3333, 0.6667, 0.231], ["Ga", 0.3333, 0.1667, 0.231], ["Ga", 0.5, 0.5, 0.231], ["Ga", 0.6667, 0.8333, 0.231], ["Ga", 0.5, 0.0, 0.231], ["Ga", 0.6667, 0.3333, 0.231], ["Ga", 0.8333, 0.6667, 0.231], ["Ga", 0.8333, 0.1667, 0.231], ["N", 0.1667, 0.6667, 0.2453], ["N", 0.3333, 1.0, 0.2453], ["N", 0.1667, 0.1667, 0.2453], ["N", 0.3333, 0.5, 0.2453], ["N", 0.5, 0.8333, 0.2453], ["N", 0.5, 0.3333, 0.2453], ["N", 0.6667, 0.6667, 0.2453], ["N", 0.8333, 1.0, 0.2453], ["N", 0.6667, 0.1667, 0.2453], ["N", 0.8333, 0.5, 0.2453], ["N", 0.0, 0.8333, 0.2453], ["N", 1.0, 0.3333, 0.2453], ["H", 0.3333, 1.0, 0.2679], ["H", 0.1667, 0.1667, 0.2679], ["H", 0.3333, 0.5, 0.2679], ["H", 0.5, 0.8333, 0.2679], ["H", 0.6667, 0.6667, 0.2679], ["H", 0.6667, 0.1667, 0.2679], ["H", 0.8333, 0.5, 0.2679], ["H", 0.0, 0.8333, 0.2679], ["H", 1.0, 0.3333, 0.2679], ["O", 0.6613, 0.6735, 0.7714], ["O", 0.0798, 0.537, 0.782], ["O", 0.024, 0.003, 0.7322], ["Lu", 0.1709, 0.0147, 0.9341], ["O", 0.446, 0.5682, 0.7193], ["O", 0.5281, 0.5118, 0.8967], ["O", 0.3294, 0.1714, 0.9597], ["Lu", 0.8415, 0.4845, 0.6908], ["O", 0.1239, 0.8488, 0.8999], ["O", 0.833, 0.1855, 0.898], ["O", 0.3169, 0.6868, 0.8964], ["O", 0.0251, 0.0535, 0.8956], ["Lu", 0.6488, 0.0824, 0.751], ["O", 0.8204, 0.6657, 0.9008], ["O", 0.1466, 0.8374, 0.9588], ["O", 0.8193, 0.3528, 0.7286], ["O", 0.717, 0.8159, 0.721], ["O", 0.34, 0.6856, 0.6641], ["O", 0.4978, 0.4668, 0.663], ["Lu", 0.9354, 0.5806, 0.8163], ["O", 0.8245, 0.1767, 0.9596], ["Lu", 0.7044, 0.7804, 0.8157], ["Lu", 0.9748, 0.3756, 0.8729], ["O", 0.5119, 0.9796, 0.666], ["O", 0.8211, 0.4114, 0.85], ["Lu", 0.4312, 0.1135, 0.8755], ["Hf", 0.3488, 0.2744, 0.814], ["O", 0.8987, 0.9276, 0.7899], ["O", 0.216, 0.1127, 0.8414], ["Hf", 0.1777, 0.7301, 0.8743], ["Lu", 0.1432, 0.7245, 0.7536], ["O", 0.5242, 0.8996, 0.7225], ["Lu", 0.2038, 0.4794, 0.8126], ["O", 0.0058, 0.0171, 0.9576], ["Lu", 0.4741, 0.3385, 0.9328], ["O", 0.54, 0.1889, 0.7287], ["Lu", 0.1406, 0.1749, 0.6905], ["O", 0.1385, 0.3523, 0.7244], ["Lu", 0.6917, 0.9681, 0.6864], ["O", 0.0624, 0.2862, 0.8427], ["O", 0.0069, 0.5155, 0.9589], ["Lu", 0.6864, 0.4884, 0.8731], ["Lu", 0.6527, 0.3852, 0.7529], ["O", 0.2106, 0.0959, 0.7846], ["Lu", 0.9827, 0.366, 0.7525], ["O", 0.2987, 0.8771, 0.7846], ["Lu", 0.6698, 0.1873, 0.9327], ["O", 0.3294, 0.6755, 0.9598], ["O", 0.5901, 0.8921, 0.7804], ["Lu", 0.188, 0.5043, 0.6864], ["O", 0.4955, 0.7574, 0.8339], ["O", 0.6451, 0.3371, 0.9576], ["O", 0.3237, 0.9071, 0.8454], ["Hf", 0.5391, 0.7338, 0.7494], ["O", 0.177, 0.3364, 0.6622], ["O", 0.8454, 0.6707, 0.6669], ["O", 0.1443, 0.3364, 0.9588], ["Lu", 0.6667, 0.6814, 0.9338], ["Lu", 0.9327, 0.8418, 0.8736], ["Hf", 0.024, 0.0986, 0.7697], ["O", 0.5388, 0.1125, 0.7856], ["O", 0.0076, 0.9894, 0.6658], ["Lu", 0.4791, 0.8432, 0.9339], ["O", 0.81, 0.9139, 0.8517], ["O", 0.8708, 0.1506, 0.7616], ["O", 0.0387, 0.7652, 0.8458], ["O", 0.6028, 0.795, 0.8995], ["Lu", 0.1643, 0.9185, 0.814], ["O", 0.8237, 0.6781, 0.9606], ["Lu", 0.9782, 0.1702, 0.9345], ["O", 0.6752, 0.3322, 0.664], ["Lu", 0.8654, 0.7823, 0.7525], ["O", 0.1699, 0.3086, 0.782], ["O", 0.5972, 0.2906, 0.8982], ["O", 0.6461, 0.8353, 0.9581], ["O", 0.2437, 0.9158, 0.7206], ["Lu", 0.9772, 0.6668, 0.9355], ["Hf", 0.3449, 0.84, 0.6916], ["Lu", 0.0416, 0.8442, 0.6899], ["O", 0.7875, 0.4077, 0.788], ["O", 0.0393, 0.5624, 0.9002], ["Hf", 0.4671, 0.9106, 0.813], ["O", 0.3429, 0.4206, 0.8391], ["Hf", 0.1622, 0.2204, 0.873], ["O", 0.4494, 0.3452, 0.7738], ["Lu", 0.3442, 0.0877, 0.7503], ["O", 0.7502, 0.6323, 0.8356], ["O", 0.5042, 0.5132, 0.9583], ["Lu", 0.4476, 0.6257, 0.8739], ["Lu", 0.6961, 0.9923, 0.8757], ["O", 0.9567, 0.6856, 0.7242], ["O", 0.3091, 0.1883, 0.8988], ["O", 0.1907, 0.8298, 0.664], ["Lu", 0.6743, 0.2569, 0.8206], ["O", 0.5054, 0.2735, 0.8369], ["O", 0.3165, 0.2442, 0.7226], ["Lu", 0.1732, 0.5165, 0.9348], ["O", 0.1225, 0.5742, 0.8427], ["O", 0.6587, 0.4844, 0.7135], ["Hf", 0.3253, 0.4092, 0.7476], ["O", 0.619, 0.0592, 0.8385], ["O", 0.8442, 0.145, 0.6666], ["Lu", 0.4932, 0.2936, 0.6878], ["O", 0.136, 0.3524, 0.9002], ["O", 0.5262, 0.0116, 0.8996], ["O", 0.5118, 0.0182, 0.9589], ["O", 0.2311, 0.6652, 0.7183], ["O", 0.0139, 0.4999, 0.6656], ["O", 0.3055, 0.155, 0.6652], ["Lu", 0.6389, 0.6403, 0.6878], ["O", 0.006, 0.7543, 0.7843], ["O", 0.369, 0.5805, 0.7743], ["O", 0.6559, 0.8046, 0.6603]]}, "structure_after_r2scan": {"lattice_angstrom": [[9.567, 5.524, 0.0], [-9.567, 5.524, 0.0], [0.0, 0.0, 44.967]], "sites_fractional": [["Ga", 0.0072, 0.4989, 0.6239], ["Ga", 0.1752, 0.8311, 0.6225], ["Ga", 0.0025, 0.9995, 0.6245], ["Ga", 0.1711, 0.3324, 0.6222], ["Ga", 0.3412, 0.669, 0.6231], ["Ga", 0.332, 0.1618, 0.6243], ["Ga", 0.5011, 0.4913, 0.6233], ["Ga", 0.6693, 0.8284, 0.6204], ["Ga", 0.5079, 0.9996, 0.6245], ["Ga", 0.6727, 0.331, 0.6233], ["Ga", 0.8392, 0.6672, 0.6241], ["Ga", 0.8405, 0.166, 0.6262], ["N", 0.1719, 0.6644, 0.609], ["N", 0.3405, 0.9997, 0.6101], ["N", 0.1684, 0.1643, 0.6092], ["N", 0.3392, 0.5009, 0.6095], ["N", 0.5041, 0.8338, 0.6086], ["N", 0.5018, 0.3256, 0.6094], ["N", 0.67, 0.6597, 0.6092], ["N", 0.8375, 0.9982, 0.6094], ["N", 0.6732, 0.1647, 0.6102], ["N", 0.84, 0.5009, 0.6102], ["N", 0.0066, 0.8335, 0.6104], ["N", 0.0031, 0.3317, 0.6097], ["Ga", 0.1671, 0.666, 0.5659], ["Ga", 0.335, 0.0007, 0.5664], ["Ga", 0.1668, 0.1661, 0.5661], ["Ga", 0.3342, 0.5005, 0.5661], ["Ga", 0.5, 0.8338, 0.5657], ["Ga", 0.5, 0.3319, 0.5663], ["Ga", 0.6671, 0.6651, 0.5659], ["Ga", 0.8347, 0.001, 0.5663], ["Ga", 0.6677, 0.166, 0.5667], ["Ga", 0.8343, 0.5004, 0.5665], ["Ga", 0.0006, 0.8336, 0.5665], ["Ga", 0.9996, 0.3327, 0.5664], ["N", 0.0, 0.5, 0.552], ["N", 0.1667, 0.8333, 0.552], ["N", 0.0, 0.0, 0.552], ["N", 0.1667, 0.3333, 0.552], ["N", 0.3333, 0.6667, 0.552], ["N", 0.3333, 0.1667, 0.552], ["N", 0.5, 0.5, 0.552], ["N", 0.6667, 0.8333, 0.552], ["N", 0.5, 0.0, 0.552], ["N", 0.6667, 0.3333, 0.552], ["N", 0.8333, 0.6667, 0.552], ["N", 0.8333, 0.1667, 0.552], ["Ga", 0.0, 0.5, 0.5084], ["Ga", 0.1667, 0.8333, 0.5084], ["Ga", 0.0, 0.0, 0.5084], ["Ga", 0.1667, 0.3333, 0.5084], ["Ga", 0.3333, 0.6667, 0.5084], ["Ga", 0.3333, 0.1667, 0.5084], ["Ga", 0.5, 0.5, 0.5084], ["Ga", 0.6667, 0.8333, 0.5084], ["Ga", 0.5, 0.0, 0.5084], ["Ga", 0.6667, 0.3333, 0.5084], ["Ga", 0.8333, 0.6667, 0.5084], ["Ga", 0.8333, 0.1667, 0.5084], ["N", 0.1667, 0.6667, 0.4942], ["N", 0.3333, 1.0, 0.4942], ["N", 0.1667, 0.1667, 0.4942], ["N", 0.3333, 0.5, 0.4942], ["N", 0.5, 0.8333, 0.4942], ["N", 0.5, 0.3333, 0.4942], ["N", 0.6667, 0.6667, 0.4942], ["N", 0.8333, 1.0, 0.4942], ["N", 0.6667, 0.1667, 0.4942], ["N", 0.8333, 0.5, 0.4942], ["N", 0.0, 0.8333, 0.4942], ["N", 1.0, 0.3333, 0.4942], ["Ga", 0.1667, 0.6667, 0.4507], ["Ga", 0.3333, 1.0, 0.4507], ["Ga", 0.1667, 0.1667, 0.4507], ["Ga", 0.3333, 0.5, 0.4507], ["Ga", 0.5, 0.8333, 0.4507], ["Ga", 0.5, 0.3333, 0.4507], ["Ga", 0.6667, 0.6667, 0.4507], ["Ga", 0.8333, 1.0, 0.4507], ["Ga", 0.6667, 0.1667, 0.4507], ["Ga", 0.8333, 0.5, 0.4507], ["Ga", 0.0, 0.8333, 0.4507], ["Ga", 1.0, 0.3333, 0.4507], ["N", 0.0, 0.5, 0.4365], ["N", 0.1667, 0.8333, 0.4365], ["N", 0.0, 0.0, 0.4365], ["N", 0.1667, 0.3333, 0.4365], ["N", 0.3333, 0.6667, 0.4365], ["N", 0.3333, 0.1667, 0.4365], ["N", 0.5, 0.5, 0.4365], ["N", 0.6667, 0.8333, 0.4365], ["N", 0.5, 0.0, 0.4365], ["N", 0.6667, 0.3333, 0.4365], ["N", 0.8333, 0.6667, 0.4365], ["N", 0.8333, 0.1667, 0.4365], ["Ga", 0.0, 0.5, 0.3929], ["Ga", 0.1667, 0.8333, 0.3929], ["Ga", 0.0, 0.0, 0.3929], ["Ga", 0.1667, 0.3333, 0.3929], ["Ga", 0.3333, 0.6667, 0.3929], ["Ga", 0.3333, 0.1667, 0.3929], ["Ga", 0.5, 0.5, 0.3929], ["Ga", 0.6667, 0.8333, 0.3929], ["Ga", 0.5, 0.0, 0.3929], ["Ga", 0.6667, 0.3333, 0.3929], ["Ga", 0.8333, 0.6667, 0.3929], ["Ga", 0.8333, 0.1667, 0.3929], ["N", 0.1667, 0.6667, 0.3787], ["N", 0.3333, 1.0, 0.3787], ["N", 0.1667, 0.1667, 0.3787], ["N", 0.3333, 0.5, 0.3787], ["N", 0.5, 0.8333, 0.3787], ["N", 0.5, 0.3333, 0.3787], ["N", 0.6667, 0.6667, 0.3787], ["N", 0.8333, 1.0, 0.3787], ["N", 0.6667, 0.1667, 0.3787], ["N", 0.8333, 0.5, 0.3787], ["N", 0.0, 0.8333, 0.3787], ["N", 1.0, 0.3333, 0.3787], ["H", 0.3333, 1.0, 0.356], ["H", 0.1667, 0.1667, 0.356], ["H", 0.3333, 0.5, 0.356], ["H", 0.5, 0.8333, 0.356], ["H", 0.6667, 0.6667, 0.356], ["H", 0.6667, 0.1667, 0.356], ["H", 0.8333, 0.5, 0.356], ["H", 0.0, 0.8333, 0.356], ["H", 1.0, 0.3333, 0.356], ["Ga", 0.9961, 0.5012, 0.0002], ["Ga", 0.1617, 0.8343, 0.9997], ["Ga", 0.9954, 0.0017, 0.9999], ["Ga", 0.1615, 0.3344, 0.0001], ["Ga", 0.3299, 0.6692, 0.001], ["Ga", 0.3287, 0.1671, 0.0014], ["Ga", 0.496, 0.5028, 0.0008], ["Ga", 0.6608, 0.8363, 0.9994], ["Ga", 0.497, 0.0035, 1.0], ["Ga", 0.6607, 0.3364, 0.9992], ["Ga", 0.828, 0.6695, 0.0015], ["Ga", 0.8273, 0.1695, 0.0009], ["N", 0.1627, 0.6689, 0.0144], ["N", 0.329, 0.9997, 0.0142], ["N", 0.1619, 0.1684, 0.0145], ["N", 0.3283, 0.501, 0.0143], ["N", 0.4961, 0.8363, 0.0145], ["N", 0.4954, 0.3352, 0.0147], ["N", 0.6619, 0.6705, 0.0148], ["N", 0.8288, 0.0016, 0.0138], ["N", 0.662, 0.1707, 0.0145], ["N", 0.8289, 0.5012, 0.0139], ["N", 0.9965, 0.8365, 0.0145], ["N", 0.9955, 0.3353, 0.0147], ["Ga", 0.1661, 0.6671, 0.0576], ["Ga", 0.3329, 0.9995, 0.0575], ["Ga", 0.1659, 0.167, 0.0577], ["Ga", 0.3326, 0.4999, 0.0576], ["Ga", 0.4998, 0.8339, 0.0576], ["Ga", 0.4998, 0.3337, 0.0577], ["Ga", 0.666, 0.6675, 0.0578], ["Ga", 0.8327, 0.9999, 0.0574], ["Ga", 0.6659, 0.1673, 0.0576], ["Ga", 0.8327, 0.4997, 0.0574], ["Ga", 1.0, 0.8341, 0.0577], ["Ga", 0.9996, 0.3337, 0.0577], ["N", 0.0, 0.5, 0.072], ["N", 0.1667, 0.8333, 0.072], ["N", 0.0, 0.0, 0.072], ["N", 0.1667, 0.3333, 0.072], ["N", 0.3333, 0.6667, 0.072], ["N", 0.3333, 0.1667, 0.072], ["N", 0.5, 0.5, 0.072], ["N", 0.6667, 0.8333, 0.072], ["N", 0.5, 0.0, 0.072], ["N", 0.6667, 0.3333, 0.072], ["N", 0.8333, 0.6667, 0.072], ["N", 0.8333, 0.1667, 0.072], ["Ga", 0.0, 0.5, 0.1155], ["Ga", 0.1667, 0.8333, 0.1155], ["Ga", 0.0, 0.0, 0.1155], ["Ga", 0.1667, 0.3333, 0.1155], ["Ga", 0.3333, 0.6667, 0.1155], ["Ga", 0.3333, 0.1667, 0.1155], ["Ga", 0.5, 0.5, 0.1155], ["Ga", 0.6667, 0.8333, 0.1155], ["Ga", 0.5, 0.0, 0.1155], ["Ga", 0.6667, 0.3333, 0.1155], ["Ga", 0.8333, 0.6667, 0.1155], ["Ga", 0.8333, 0.1667, 0.1155], ["N", 0.1667, 0.6667, 0.1298], ["N", 0.3333, 1.0, 0.1298], ["N", 0.1667, 0.1667, 0.1298], ["N", 0.3333, 0.5, 0.1298], ["N", 0.5, 0.8333, 0.1298], ["N", 0.5, 0.3333, 0.1298], ["N", 0.6667, 0.6667, 0.1298], ["N", 0.8333, 1.0, 0.1298], ["N", 0.6667, 0.1667, 0.1298], ["N", 0.8333, 0.5, 0.1298], ["N", 0.0, 0.8333, 0.1298], ["N", 1.0, 0.3333, 0.1298], ["Ga", 0.1667, 0.6667, 0.1733], ["Ga", 0.3333, 1.0, 0.1733], ["Ga", 0.1667, 0.1667, 0.1733], ["Ga", 0.3333, 0.5, 0.1733], ["Ga", 0.5, 0.8333, 0.1733], ["Ga", 0.5, 0.3333, 0.1733], ["Ga", 0.6667, 0.6667, 0.1733], ["Ga", 0.8333, 1.0, 0.1733], ["Ga", 0.6667, 0.1667, 0.1733], ["Ga", 0.8333, 0.5, 0.1733], ["Ga", 0.0, 0.8333, 0.1733], ["Ga", 1.0, 0.3333, 0.1733], ["N", 0.0, 0.5, 0.1875], ["N", 0.1667, 0.8333, 0.1875], ["N", 0.0, 0.0, 0.1875], ["N", 0.1667, 0.3333, 0.1875], ["N", 0.3333, 0.6667, 0.1875], ["N", 0.3333, 0.1667, 0.1875], ["N", 0.5, 0.5, 0.1875], ["N", 0.6667, 0.8333, 0.1875], ["N", 0.5, 0.0, 0.1875], ["N", 0.6667, 0.3333, 0.1875], ["N", 0.8333, 0.6667, 0.1875], ["N", 0.8333, 0.1667, 0.1875], ["Ga", 0.0, 0.5, 0.231], ["Ga", 0.1667, 0.8333, 0.231], ["Ga", 0.0, 0.0, 0.231], ["Ga", 0.1667, 0.3333, 0.231], ["Ga", 0.3333, 0.6667, 0.231], ["Ga", 0.3333, 0.1667, 0.231], ["Ga", 0.5, 0.5, 0.231], ["Ga", 0.6667, 0.8333, 0.231], ["Ga", 0.5, 0.0, 0.231], ["Ga", 0.6667, 0.3333, 0.231], ["Ga", 0.8333, 0.6667, 0.231], ["Ga", 0.8333, 0.1667, 0.231], ["N", 0.1667, 0.6667, 0.2453], ["N", 0.3333, 1.0, 0.2453], ["N", 0.1667, 0.1667, 0.2453], ["N", 0.3333, 0.5, 0.2453], ["N", 0.5, 0.8333, 0.2453], ["N", 0.5, 0.3333, 0.2453], ["N", 0.6667, 0.6667, 0.2453], ["N", 0.8333, 1.0, 0.2453], ["N", 0.6667, 0.1667, 0.2453], ["N", 0.8333, 0.5, 0.2453], ["N", 0.0, 0.8333, 0.2453], ["N", 1.0, 0.3333, 0.2453], ["H", 0.3333, 1.0, 0.2679], ["H", 0.1667, 0.1667, 0.2679], ["H", 0.3333, 0.5, 0.2679], ["H", 0.5, 0.8333, 0.2679], ["H", 0.6667, 0.6667, 0.2679], ["H", 0.6667, 0.1667, 0.2679], ["H", 0.8333, 0.5, 0.2679], ["H", 0.0, 0.8333, 0.2679], ["H", 1.0, 0.3333, 0.2679], ["O", 0.6736, 0.6888, 0.7725], ["O", 0.1026, 0.5454, 0.7822], ["O", 0.0356, 0.0083, 0.7311], ["Lu", 0.1613, 0.0109, 0.9339], ["O", 0.457, 0.5691, 0.7194], ["O", 0.5165, 0.4997, 0.901], ["O", 0.3195, 0.1618, 0.9605], ["Lu", 0.8534, 0.4968, 0.6896], ["O", 0.1198, 0.8452, 0.8987], ["O", 0.8246, 0.1845, 0.8989], ["O", 0.3133, 0.6837, 0.8957], ["O", 0.0114, 0.0464, 0.8961], ["Lu", 0.6549, 0.0747, 0.7547], ["O", 0.8127, 0.66, 0.9], ["O", 0.1399, 0.835, 0.9587], ["O", 0.8597, 0.395, 0.7289], ["O", 0.7249, 0.8204, 0.721], ["O", 0.3413, 0.6819, 0.6646], ["O", 0.506, 0.4668, 0.6636], ["Lu", 0.9564, 0.5613, 0.8145], ["O", 0.8202, 0.1746, 0.96], ["Lu", 0.6658, 0.7714, 0.8159], ["Lu", 0.9663, 0.3686, 0.873], ["O", 0.5158, 0.9811, 0.6663], ["O", 0.812, 0.4144, 0.849], ["Lu", 0.4167, 0.1049, 0.8761], ["Hf", 0.3437, 0.2695, 0.8143], ["O", 0.9426, 0.9378, 0.7909], ["O", 0.2031, 0.1046, 0.8405], ["Hf", 0.1741, 0.7231, 0.8742], ["Lu", 0.1402, 0.7237, 0.7514], ["O", 0.5328, 0.9047, 0.7236], ["Lu", 0.2432, 0.5115, 0.8121], ["O", 0.0013, 0.0181, 0.9583], ["Lu", 0.4655, 0.3295, 0.9341], ["O", 0.5657, 0.1969, 0.731], ["Lu", 0.157, 0.1803, 0.691], ["O", 0.1487, 0.3483, 0.7271], ["Lu", 0.6984, 0.9727, 0.6867], ["O", 0.0312, 0.2588, 0.8446], ["O", 0.0063, 0.5168, 0.959], ["Lu", 0.6685, 0.479, 0.8736], ["Lu", 0.6748, 0.3918, 0.7532], ["O", 0.2254, 0.1007, 0.7834], ["Lu", 0.9868, 0.364, 0.7558], ["O", 0.2808, 0.8744, 0.7841], ["Lu", 0.6618, 0.1798, 0.9329], ["O", 0.3264, 0.6716, 0.9597], ["O", 0.5846, 0.8854, 0.7822], ["Lu", 0.1894, 0.5023, 0.6879], ["O", 0.4406, 0.7252, 0.8299], ["O", 0.6383, 0.3286, 0.9582], ["O", 0.3063, 0.9019, 0.8449], ["Hf", 0.5454, 0.7377, 0.748], ["O", 0.1824, 0.3387, 0.663], ["O", 0.8519, 0.6781, 0.6664], ["O", 0.1416, 0.3369, 0.9591], ["Lu", 0.6605, 0.6729, 0.9347], ["Lu", 0.9268, 0.8408, 0.8741], ["Hf", 0.0439, 0.1084, 0.7685], ["O", 0.527, 0.0987, 0.7868], ["O", 0.015, 0.9998, 0.6658], ["Lu", 0.4752, 0.8356, 0.933], ["O", 0.798, 0.9029, 0.8495], ["O", 0.8777, 0.1437, 0.7618], ["O", 0.0098, 0.745, 0.8442], ["O", 0.6036, 0.7917, 0.8989], ["Lu", 0.131, 0.909, 0.8119], ["O", 0.8211, 0.6739, 0.9607], ["Lu", 0.9752, 0.1707, 0.9347], ["O", 0.6852, 0.3371, 0.6641], ["Lu", 0.8738, 0.7914, 0.7525], ["O", 0.1932, 0.3158, 0.7849], ["O", 0.5862, 0.2831, 0.8985], ["O", 0.6401, 0.8275, 0.9584], ["O", 0.2536, 0.9183, 0.7205], ["Lu", 0.9737, 0.6642, 0.935], ["Hf", 0.3494, 0.84, 0.6912], ["Lu", 0.0494, 0.8537, 0.6891], ["O", 0.8043, 0.3702, 0.7876], ["O", 0.034, 0.5585, 0.8998], ["Hf", 0.4425, 0.9023, 0.8132], ["O", 0.3197, 0.3997, 0.8425], ["Hf", 0.1488, 0.2155, 0.8717], ["O", 0.4676, 0.3517, 0.7757], ["Lu", 0.3611, 0.0859, 0.7516], ["O", 0.6203, 0.6037, 0.844], ["O", 0.5023, 0.506, 0.96], ["Lu", 0.4569, 0.6129, 0.873], ["Lu", 0.6966, 0.9916, 0.8762], ["O", 0.9629, 0.6979, 0.7228], ["O", 0.2969, 0.1793, 0.8994], ["O", 0.196, 0.8309, 0.6639], ["Lu", 0.6661, 0.2425, 0.822], ["O", 0.4973, 0.262, 0.8379], ["O", 0.3334, 0.2457, 0.7236], ["Lu", 0.1701, 0.5149, 0.9342], ["O", 0.1206, 0.5652, 0.8426], ["O", 0.6671, 0.4872, 0.7142], ["Hf", 0.3426, 0.41, 0.7483], ["O", 0.607, 0.041, 0.8385], ["O", 0.8445, 0.1493, 0.6664], ["Lu", 0.505, 0.2948, 0.6885], ["O", 0.1261, 0.3464, 0.9001], ["O", 0.5209, 0.0056, 0.899], ["O", 0.5077, 0.0093, 0.9591], ["O", 0.2459, 0.6687, 0.7196], ["O", 0.023, 0.5051, 0.6653], ["O", 0.3161, 0.1574, 0.6656], ["Lu", 0.646, 0.6427, 0.6879], ["O", 0.9852, 0.7221, 0.783], ["O", 0.3873, 0.584, 0.774], ["O", 0.659, 0.8075, 0.6608]]}, "definitions": "The barrier for holes is the channel's valence edge less the insulator's, and that for electrons is the insulator's conduction edge less the channel's. By our own rule, the glass's valence edge passes over one filled level for every 20 anions, which in oxides usually puts it 0.2 to 0.7 eV under the highest, and with nitrogen can put it further. Its conduction edge passes over up to as many empty levels that are spread over fewer than ten atoms.", "notes_on_the_results": {"known_limit": "Against 12 measured cases on GaN and SiC, ten of this method's conduction edges were within about 0.8 eV, as often high as low. MgO's was about 3 eV too low, and that of an oxide of Al and Ti 1.5 eV too high. So a change in the barrier for electrons between insulators was no better than predicting none. "}, "run_times": ["r²SCAN and HSE06 on the channel's crystal (4 atoms): 11 s on 16 vCPUs (Intel Xeon).", "melt, quench and vibrations of the glass with PET-MAD, 6 runs (104 atoms): 2,492 to 2,646 s each on 4 vCPUs (AMD EPYC).", "r²SCAN relaxation of the glass in the DFT code, 6 runs (104 atoms): 141 to 782 s each on 16 vCPUs (AMD EPYC, Intel Xeon).", "levels of the glass in the DFT code, once with HSE06 and twice with dielectric-dependent PBE0, 6 runs (104 atoms): 577 to 1,160 s each on 16 vCPUs (AMD EPYC, Intel Xeon).", "melt and quench of the insulator on the channel with PET-MAD, 10 runs (281 atoms): 1,081 to 1,818 s each on 16 vCPUs (AMD EPYC).", "r²SCAN relaxation of the stack in the DFT code, 10 runs (371 atoms): 365 to 853 s each on 16 vCPUs (AMD EPYC, Intel Xeon)."]}